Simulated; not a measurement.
{"formula": "CsCdPuTe3", "space_group": "Cmcm", "property": "refractive index and optical absorption", "method": {"name": "r²SCAN+rVV10 by independent particles, moved to HSE06's gap, without excitons, local fields, phonons or spin–orbit coupling", "program": "dft", "known_error": "We have no test on magnets, and in our tests on 54 other crystals with direct gaps over 1.2 eV, it missed the refractive index measured below the gap by 3% on average."}, "notes": ["Spin–orbit coupling, which is left out, splits a partly filled f shell, and may change the gap and this spectrum markedly.", "The onsets share the error of HSE06's gap. We have no test on such magnets, and in our tests on four magnetic dioxides of actinides HSE06 missed the measured gap by 0.3 eV on average.", "Coordinates of k are in the reciprocal axes of the conventional cell.", "The remaining notes are on the crystal's structure and ground state.", "A partly filled 5f shell has several states in r²SCAN, and a calculation can end in one that is up to 0.1 eV per atom above the lowest, with another gap and another ranking of the magnetic orders.", "r²SCAN+rVV10 can choose the wrong magnetic order, or give one to a crystal that really has none."], "caution": "Some of these results are doubtful; see the notes after them.", "values": {"refractive_index_at_long_wavelengths": 2.42, "electronic_permittivity": 5.86, "refractive_index_at_589_nm": 2.68, "refractive_index_at_589_nm_by_polarisation": {"along a": 2.8, "along b": 2.46, "along c": 2.76}, "birefringence_at_long_wavelengths": 0.164, "birefringence_at_589_nm": 0.341, "abbe_number": null, "onset_of_direct_absorption_at_1_per_μm_eV": 2.29, "onset_above_band_gap_eV": 0.54, "onset_of_direct_absorption_at_10_per_μm_eV": 2.46, "direct_absorption_at_589_nm_per_μm": 0.15, "efficiency_of_an_ideal_solar_cell_0.5_μm_thick_by_direct_absorption_percent": 13.1}, "structure": {"cell": {"a": 4.57, "b": 16.676, "c": 11.934}, "sites": [["Cs", "4c", 0, 0.2523, 0.25], ["Cd", "4c", 0, 0.5405, 0.25], ["Pu", "4a", 0, 0, 0], ["Te", "4c", 0, 0.9349, 0.25], ["Te", "8f", 0, 0.3734, 0.549]], "relaxed_in": "r²SCAN+rVV10", "starting_structure": "a calculated one from the Open Quantum Materials Database"}, "ground_state": {"method": "r²SCAN+rVV10", "program": "dft", "energy_above_hull_meV_per_atom": 0, "magnetic_order": "ferromagnetic", "kind_of_order_is_decided_in_this_method": false}, "notes_on_the_results": {"notes": ["Every transition is moved up by 1.32 eV, which makes the least direct gap 2.08 eV, as in HSE06. The band gap in HSE06 is 1.75 eV, and without phonons nothing is absorbed between the two.", "The transition across r²SCAN+rVV10's least direct gap, at the zone-boundary point k = (0.5, 0.5, 0), is forbidden or nearly so: its Kane energy 2|p|²/m is under 0.01 eV. The first transition at that point whose mean Kane energy is 1 eV or more lies 2.18 eV higher.", "Some polarisation reaches 1 per μm at 2.25 eV, and at 2.44 eV all of them do, a spread of 0.20 eV. By axis, it is first reached at 2.36 eV along a, 2.44 eV along b and 2.25 eV along c.", "Up to 9 eV, the mean ε₂, smoothed by 0.1 eV, has peaks of 2.2 at 2.5 eV, 1.9 at 3.4 eV and 9.8 at 5.6 eV.", "Light of 589 nm lies above the direct gap, so the index there is the real part of a complex one, which we haven't tested and which can change fast with the wavelength. The mean index doesn't rise from 656 nm to 486, where it is 2.59 and 2.58, so it has no Abbe number.", "Sunlight (AM1.5G) offers 20.9 mA/cm² above the band gap of 1.75 eV, of which a film 500 nm thick on a mirror, with no reflection at its front, absorbs 9.9 by direct transitions. With only the radiative loss of a perfect absorber with that gap, a film's efficiency would be 13.1%. With so indirect a gap a real film also absorbs with a phonon's help, as silicon does, and could be far more efficient. That is as uncertain as the absorption near the edge.", "The shift exceeds the gap that it corrects, so the strength of the absorption near the edge is uncertain. Where that absorption is strong, the index is uncertain too, even at long wavelengths. In a magnet one shift for all transitions is crude, and those within an ion's own shell, which colour many such crystals, are missing. With Pu, spin–orbit coupling could lower the edge by anything from almost nothing to about 1.2 eV, and no value from this spectrum is corrected for that. If p, d or f levels of Pu and Te form a band edge, spin–orbit coupling mixes them, which can brighten a weak or forbidden transition, though not one that parity forbids, and can shrink the spread between polarisations. r²SCAN+rVV10 misplaces the f levels of Pu, so the transitions from or to them are unreliable.", "The remaining notes are on the crystal's structure and ground state.", "The ground state's moments on plutonium are the spins alone, without the orbital moments that spin–orbit coupling brings. The real moments on plutonium, and their order, may be quite different, or they may vanish.", "The magnetic order is undecided, since the lowest states are too close to rank with confidence.", "The gap depends on the order: in r²SCAN+rVV10 and on the same k-points, another state, with opposed spins and no net moment, has a gap that is 0.07 eV wider.", "In r²SCAN+rVV10, a gap as narrow as this crystal's is often half the real one, or less."]}, "run_times": {"this_property": ["HSE06 single point with band energies, 2 runs (12 atoms, 20 k-points, bands at 7 k-points, spin-polarised): 6.7 to 16 min each on 16 vCPUs.", "PBEsol+U single point, 2 runs (12 atoms, 10 k-points, spin-polarised): 23 to 89 s each on 4 vCPUs (AMD EPYC).", "PBEsol+U search for the lowest filling of the orbitals (12 atoms, 10 k-points, spin-polarised, light settings): 3.4 min on 4 vCPUs (AMD EPYC).", "r²SCAN+rVV10 single point with independent-particle optics, 2 runs (12 atoms, 96 k-points, spin-polarised): 2.4 min (1 k-point for the optics, 46 empty bands) and 22 min (101 empty bands, k·p interpolation between the k-points) on 16 vCPUs (Intel Xeon).", "Together these used 13 vCPU-hours."]}}